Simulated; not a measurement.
{"formula": "AcInF6", "space_group": "Fm-3m", "property": "electric field gradients and quadrupole couplings", "method": {"name": "r²SCAN", "program": "dft", "known_error": "In our tests on 74 crystals, 83 quadrupole couplings of various elements lay typically 10% from the measured ones, and within 25% four times in five, though small ones can be far off."}, "notes": ["The gradients are for atoms at rest. Vzz is the tensor's principal value of largest size.", "Spin–orbit coupling is left out, which can move the gradients at and beside In. In our tests it moved some heavy elements' by next to nothing, and Bi's in Bi₂Se₃ by over half.", "The remaining notes are on the crystal's structure and ground state.", "The gap of a halide in r²SCAN is typically 25 to 35% too narrow, by our tests.", "With spin–orbit coupling a gap in r²SCAN is usually too narrow, so it needn't be nearer the real one than the gap without."], "structure": {"cell": {"a": 8.988}, "sites": [["In", "4a", 0, 0, 0], ["Ac", "4b", 0.5, 0.5, 0.5], ["F", "24e", 0.2311, 0, 0]], "relaxed_in": "r²SCAN", "starting_structure": "a calculated one from the Open Quantum Materials Database"}, "values": {"sites": {"In": {"Vzz_1e21_V_per_m2": 0.0}, "Ac": {"Vzz_1e21_V_per_m2": 0.0}, "F": {"Vzz_1e21_V_per_m2": 8.11, "asymmetry": 0.0, "Vzz_axis": "along ⟨100⟩ (towards a neighbouring In)"}}}, "ground_state": {"method": "r²SCAN", "program": "dft", "energy_above_hull_meV_per_atom": 110, "magnetic_order": "none"}, "notes_on_the_results": {"notes": ["Among the atoms of F, Vzz lies along 3 different directions.", "By Löwdin's projections, F's p orbital along the axis of Vzz holds 1.79 electrons, and the two across it 1.91 each on average. These counts move charge from anions to cations, so they compare only between sites with like neighbours, and to about 0.03 electron. In our tests an imbalance of under 0.2 electron followed the gradient poorly."]}, "run_times": {"this_property": ["r²SCAN single point with electric field gradients (8 atoms, 6×6×6 k-mesh): 8 s on 4 vCPUs (Intel Xeon).", "r²SCAN single point (8 atoms, 6×6×6 k-mesh): 11 s on 4 vCPUs (Intel Xeon).", "Together these used 76 vCPU-seconds."]}}